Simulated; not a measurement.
{"formula": "Na4UO5", "space_group": "I4/m", "property": "phonon spectrum", "method": {"name": "harmonic phonons by finite displacements in r²SCAN", "program": "The DFT code for the forces and phonopy 4.13 for the interpolation, with our own scripts for the force constants and sums", "known_error": "In our tests of r²SCAN on insulators without moments, the highest optical frequency at Γ, without any longitudinal shift, was typically 1.3% from the measured one (91 crystals) and the entropy at 298 K 1.2% (62), with nine in ten within about 6 and 4%, but one soft polar mode was 30% too low."}, "notes": ["The force constants are from frozen waves at 4 distinct wavevectors, on a superlattice that is at least 9 Å across.", "The LO–TO splitting is from Born charges and ε∞ found by perturbation theory with r²SCAN.", "The optical frequencies at Γ are without the shift of the longitudinal modes.", "On a superlattice under 10 Å across the displacements may be off by 5% or more, since it has few of the long waves on which they rest.", "The sums over the modes are given whether or not the crystal survives to each temperature, and leave out anharmonicity and thermal expansion.", "An instability between the calculated wavevectors could be missed, as could a weak one to a uniform strain.", "The Debye temperature is that of a Debye spectrum with the same mean frequency, and can lie far from the usual one, which rests on the sound waves.", "The dispersion's lines are in the reciprocal axes of the conventional cell, and run from Γ up to the wave that doubles the primitive cell. A point with * is interpolated, which is least sure for the lowest branches, and can make a real mode imaginary. At ζ = 0 the longitudinal modes have their shift for that direction. On a superlattice under 10 Å across, a low mode with * can be off by half or more, as one was in our test of HfVGe.", "Wavevectors q are in the reciprocal axes of the conventional cell. After ≡ comes the shortest equivalent one.", "The vibrations are calculated without spin–orbit coupling, which can shift them with such heavy atoms.", "The remaining notes are on the crystal's structure and ground state.", "Where empty 5f levels set the gap, that in r²SCAN can be far narrower than a hybrid functional's, and we haven't tested it against measurement.", "With spin–orbit coupling a gap in r²SCAN is usually too narrow, so it needn't be nearer the real one than the gap without."], "structure": {"cell": {"a": 7.487, "c": 4.633}, "sites": [["Na", "8h", 0.1953, 0.4045, 0], ["U", "2a", 0, 0, 0], ["O", "2b", 0, 0, 0.5], ["O", "8h", 0.0795, 0.7418, 0]], "relaxed_in": "r²SCAN", "starting_structure": "a calculated one from the Materials Project"}, "values": {"has_imaginary_modes": false, "highest_frequency_cm-1": 697, "optical_frequencies_at_gamma_cm-1": [119, 119, 152, 163, 188, 221, 221, 221, 229, 245, 257, 257, 281, 307, 307, 309, 330, 336, 336, 341, 341, 350, 375, 450, 544, 544, 676], "highest_longitudinal_frequency_at_gamma_cm-1": 688, "frequencies_at_zone_boundary_cm-1": {"q = (1/2, 1/2, 0)": [51, 68, 90, 104, 141, 160, 161, 167, 184, 200, 228, 232, 248, 250, 272, 277, 306, 311, 321, 326, 328, 333, 340, 361, 362, 387, 473, 537, 670, 685], "q = (1/2, 0, 1/2)": [78, 97, 122, 127, 142, 145, 165, 194, 223, 228, 231, 239, 243, 248, 256, 256, 274, 276, 303, 322, 345, 346, 353, 367, 384, 429, 486, 558, 596, 694], "q = (0, 0, 1) ≡ (1, 0, 0)": [88, 93, 93, 114, 143, 150, 150, 177, 182, 182, 212, 218, 218, 237, 261, 286, 314, 317, 317, 326, 329, 329, 355, 359, 359, 374, 558, 587, 587, 690]}, "dispersion_cm-1": {"(ζ, 0, 0)": {"ζ = 0": [0, 0, 0, 119, 147, 152, 163, 188, 221, 221, 221, 229, 245, 257, 267, 281, 307, 309, 310, 330, 336, 336, 341, 351, 366, 375, 450, 544, 676, 688], "ζ = 1/2*": [60, 61, 70, 116, 140, 149, 169, 169, 197, 208, 209, 229, 250, 252, 253, 280, 311, 315, 317, 327, 330, 334, 334, 364, 366, 382, 473, 564, 654, 687], "ζ = 1": [88, 93, 93, 114, 143, 150, 150, 177, 182, 182, 212, 218, 218, 237, 261, 286, 314, 317, 317, 326, 329, 329, 355, 359, 359, 374, 558, 587, 587, 690]}, "(ζ, ζ, 0)": {"ζ = 0": [0, 0, 0, 119, 147, 152, 163, 188, 221, 221, 221, 229, 245, 257, 267, 281, 307, 309, 310, 330, 336, 336, 341, 351, 366, 375, 450, 544, 676, 688], "ζ = 1/4*": [28, 45, 64, 113, 140, 158, 168, 175, 196, 213, 226, 238, 242, 254, 268, 278, 307, 310, 316, 328, 331, 338, 338, 357, 360, 383, 463, 541, 673, 687], "ζ = 1/2": [51, 68, 90, 104, 141, 160, 161, 167, 184, 200, 228, 232, 248, 250, 272, 277, 306, 311, 321, 326, 328, 333, 340, 361, 362, 387, 473, 537, 670, 685]}, "(0, 0, ζ)": {"ζ = 0": [0, 0, 0, 119, 119, 152, 163, 191, 221, 221, 221, 229, 245, 257, 257, 281, 307, 307, 330, 336, 336, 341, 341, 350, 375, 450, 544, 544, 567, 676], "ζ = 1/2*": [89, 89, 128, 128, 133, 145, 148, 218, 218, 218, 231, 237, 247, 250, 250, 261, 261, 286, 302, 327, 330, 330, 377, 379, 379, 469, 487, 561, 561, 696], "ζ = 1": [88, 93, 93, 114, 143, 150, 150, 177, 182, 182, 212, 218, 218, 237, 261, 286, 314, 317, 317, 326, 329, 329, 355, 359, 359, 374, 558, 587, 587, 690]}}, "density_of_states": {"bin_width_cm-1": 40, "percent_of_modes": [0, 4, 7, 10, 7, 11, 15, 8, 14, 8, 1, 3, 1, 2, 3, 1, 1, 3]}, "mean_frequency_cm-1": 288, "mean_frequency_by_element_cm-1": {"Na": 212, "U": 159, "O": 375}, "debye_temperature_of_the_mean_frequency_K": 553, "widest_gap_cm-1": 0, "zero_point_energy_meV_per_atom": 53.6, "vibrational_free_energy_meV_per_atom": {"50 K": 53, "100 K": 52, "200 K": 41, "298 K": 22, "600 K": -76, "1000 K": -263}, "vibrational_entropy_J_per_K_mol_atoms": {"50 K": 1.4, "100 K": 5.5, "200 K": 14.9, "298 K": 22.6, "600 K": 38.4, "1000 K": 50.8}, "isochoric_heat_capacity_J_per_K_mol_atoms": {"50 K": 3.1, "100 K": 9.4, "200 K": 17.5, "298 K": 20.8, "600 K": 23.8, "1000 K": 24.5}, "isochoric_specific_heat_at_298_K_J_per_g_K": 0.508, "mean_on_site_force_constant_N_per_m": {"Na": 68, "U": 661, "O": 152}, "rms_displacement_along_one_axis_at_298_K_Å": {"Na": 0.111, "U": 0.068, "O": 0.091}, "rms_displacement_along_one_axis_at_0_K_Å": {"Na": 0.063, "U": 0.027, "O": 0.059}, "rms_displacement_by_axis_at_298_K_Å": {"Na": {"c": 0.092, "perpendicular to c": 0.119}, "U": {"c": 0.059, "perpendicular to c": 0.072}, "O": {"c": 0.087, "perpendicular to c": 0.092}}}, "measured": ["Measured: heat capacity 220.6 J/(mol K) (polycrystal, 298.15 K, relaxation calorimetry).", "Measured: heat capacity 220.6 J/(mol K), or 22.06 J/(K·mol of atoms) (polycrystal, 298.15 K, relaxation calorimetry).", "Measured: standard entropy 247.5 J/(mol K) (polycrystal, 298.15 K, integration of low-temperature relaxation calorimetry)."], "ground_state": {"method": "r²SCAN", "program": "dft", "energy_above_hull_meV_per_atom": 0, "magnetic_order": "none"}, "notes_on_the_results": {"notes": ["The zone's boundary is listed only where a wave doubles the cell. The softest mode there has 68% of its kinetic energy on U, 19% on O and 13% on Na, and moves the atoms mostly perpendicular to c.", "The spectrum has no gap wider than 6 cm⁻¹.", "The remaining notes are on the crystal's structure and ground state.", "An estimate puts this formula's other structure higher. It rests on a stored DFT result in the DFT code's r²SCAN."]}, "run_times": {"this_property": ["r²SCAN single point (10 atoms, 256 k-points): 11 s on 4 vCPUs (AMD EPYC).", "r²SCAN single point, 45 runs: from 8 s (10 atoms, 256 k-points) to 31 s (20 atoms, 128 k-points) on 16 vCPUs (AMD EPYC), summing to 16 min.", "r²SCAN DFPT permittivity and Born charges with their ground state (10 atoms, 108 k-points, 288-point k-mesh for the field's response in a reduced basis, 720-point k-mesh for the sum of the electric susceptibility): 88 s on 16 vCPUs (AMD EPYC).", "phonopy, phonon spectrum and thermal properties from given force constants (10 atoms): 6 s on 4 vCPUs (Intel Xeon).", "phonopy, phonon density of states from given force constants (10 atoms): 3 s on 4 vCPUs (Intel Xeon).", "phonopy, phonon dispersion from given force constants (10 atoms): 2 s on 4 vCPUs (Intel Xeon).", "Together these used 4.8 vCPU-hours."]}}